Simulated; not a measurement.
{"material": "amorphous Si₃₇B₃₃Al₃₀ oxide", "family": "silicate glasses and oxynitrides", "design": {"base": "Si", "second": "Al", "second_percent": 30, "third": "B", "third_percent": 33, "fourth": null, "fourth_percent": 0, "nitrogen": 0}, "nominal_atomic_percent": {"Al": 11.17, "B": 12.29, "O": 62.76, "Si": 13.78}, "method": "One cell of this glass, which learned potentials quenched from the melt and DFT then relaxed. One cell's values scatter about the glass's. Springs kept the hot anions from pairing. So fast a quench leaves more disorder than a real glass has, and the composition may really crystallise or unmix. VASP then calculated the cells in r²SCAN+rVV10 at one k-point, without spin. A cell counts as relaxed if no force is over 0.15 eV/Å. A learned potential proposes how the ions follow a strain or a field, and directions in which it slides are pinned. That can leave one cell's modulus a fifth too high. The moduli are Voigt's averages, an upper bound. Neighbours are counted within 1.32 times the cation's usual distance to its three nearest anions, and their means are over the cations. The mean bond length averages each kind of bond's median. The formation energy is from the elements' crystals and molecules, whose runs had their own cutoff and k-meshes, with no correction. The electrons' responses are plain r²SCAN's. The spectrum is of independent electrons on a finer mesh, with the empty bands raised by HSE06's shift. Tauc's line is fitted where α is 30,000 to 200,000 per cm, and no gap is given where it ends well below the cells' lowest transitions. The index is at 633 nm, from ε∞ in a finite field, with that spectrum's dispersion.", "check_against_measurements": {"summary": "Against measurements on dense films and bulk glasses of oxides and oxynitrides, this method's mean error, and its root-mean-square error in a change, were: density 1% low and 5% (45 cases); Young's modulus 18% low and 21% (29 cases); index 1% high and 3% (34 cases); dielectric constant κ 3% low and 37% (76 cases); Tauc gap 13% low and 23% (31 cases, and 1 with no value). Over amorphous materials of all sorts, they were 1% high and 2% for 50 bond lengths, and 1% high and 13% for 53 coordination numbers. No formation energy or thermal conductivity was compared.", "properties": {"density": {"bar": "met", "least_change_taken_as_resolved": "12%"}, "Young's modulus": {"bar": "missed, with an error in a change of 21% (23% among films), against a bar of 11% and 64% for predicting no change", "least_change_taken_as_resolved": "26%"}, "refractive index": {"bar": "missed, with an error in a change of 4.1% among films, against a bar of 3.5% and 19% for predicting no change", "least_change_taken_as_resolved": "7%"}, "dielectric constant κ": {"bar": "missed, with an error in a change of 37% (45% among films), against a bar of 15% and 90% for predicting no change", "least_change_taken_as_resolved": "57%"}, "Tauc gap": {"bar": "missed, with an error in a change of 23%, against a bar of 9% and 39% for predicting no change", "least_change_taken_as_resolved": "26%"}, "mean bond length": {"bar": "missed, with an error in a change of 2.7% among films, against a bar of 2% and 22% for predicting no change", "least_change_taken_as_resolved": "4%"}, "mean coordination number": {"bar": "missed, with an error in a change of 13% (15% among films), against a bar of 10% and 69% for predicting no change", "least_change_taken_as_resolved": "17%"}}}, "atoms_in_the_cell": {"Al": 11, "B": 13, "O": 64, "Si": 14}, "density_g_per_cm3": 2.179, "youngs_modulus_gpa": 52.807, "mean_coordination": 3.684, "mean_bond_length_angstrom": 1.604, "formation_energy_ev_per_atom": -2.859, "static_dielectric_constant": 4.265, "refractive_index": 1.485, "tauc_gap_ev": 7.067, "bulk_modulus_gpa": 32.466, "shear_modulus_gpa": 21.485, "electronic_dielectric_constant": 2.179, "hse06_gap_between_levels_at_gamma_ev": 5.909, "failures": [], "structure_from_the_learned_potential": {"cubic_cell_side_angstrom": 11.223, "positions_angstrom": {"Al": [[8.441, 8.305, 10.478], [3.537, 6.086, 7.789], [9.457, 6.526, 5.643], [10.003, 3.911, 6.142], [2.725, 1.708, 10.316], [1.163, 1.742, 6.405], [1.356, 3.749, 8.112], [7.344, 4.321, 4.41], [4.285, 5.538, 4.733], [0.488, 8.261, 3.934], [0.185, 6.068, 8.077]], "B": [[10.62, 10.703, 3.008], [7.213, 3.727, 1.52], [7.197, 6.028, 0.632], [7.907, 0.928, 7.794], [0.29, 10.647, 8.288], [1.45, 10.448, 10.631], [2.977, 7.823, 5.522], [9.187, 7.518, 3.374], [6.409, 2.354, 6.284], [3.392, 3.379, 0.826], [6.809, 1.73, 0.061], [8.864, 1.918, 9.729], [6.321, 10.241, 7.342]], "O": [[9.271, 8.186, 2.239], [4.863, 9.478, 10.405], [9.337, 8.055, 6.374], [2.753, 6.922, 0.902], [2.51, 2.786, 7.066], [10.991, 4.653, 9.095], [7.542, 1.888, 6.913], [5.869, 10.582, 6.091], [6.047, 5.737, 4.337], [3.45, 1.078, 8.873], [10.131, 8.363, 11.076], [3.739, 8.923, 5.693], [1.982, 0.349, 11.086], [4.358, 4.572, 7.722], [0.097, 4.219, 0.471], [6.534, 3.041, 5.158], [8.649, 8.535, 8.799], [5.539, 8.274, 3.534], [3.57, 6.627, 6.023], [1.743, 9.215, 11.195], [10.094, 0.693, 3.29], [3.876, 4.571, 1.295], [5.171, 2.212, 6.874], [10.685, 5.539, 6.538], [3.187, 9.073, 2.319], [4.463, 10.651, 3.907], [7.483, 9.609, 11.099], [11.132, 7.699, 8.302], [6.803, 2.433, 1.23], [2.18, 2.879, 1.334], [4.053, 7.345, 8.836], [1.518, 5.151, 2.432], [8.576, 4.975, 5.529], [3.884, 3.952, 5.207], [7.321, 10.937, 7.94], [9.76, 2.769, 4.894], [1.76, 7.793, 4.963], [0.059, 2.988, 7.082], [0.706, 8.143, 2.059], [5.55, 10.024, 1.599], [10.307, 7.101, 4.091], [7.174, 4.662, 0.519], [8.002, 7.197, 3.966], [6.585, 6.619, 1.767], [3.385, 0.183, 6.299], [10.61, 10.347, 1.661], [11.18, 3.018, 2.78], [1.864, 5.468, 7.995], [7.639, 2.116, 10.251], [3.936, 2.703, 11.051], [7.743, 6.777, 10.916], [7.651, 4.073, 2.752], [6.048, 0.611, 11.091], [5.736, 9.196, 7.983], [9.99, 2.442, 10.322], [1.374, 2.879, 9.704], [1.248, 0.299, 7.581], [3.162, 9.73, 8.379], [0.552, 10.397, 9.574], [11.092, 9.863, 3.963], [9.021, 1.229, 8.565], [0.888, 1.525, 4.762], [10.539, 10.106, 7.558], [3.678, 6.271, 3.307]], "Si": [[10.784, 1.979, 3.957], [4.376, 10.392, 5.484], [9.866, 8.594, 7.802], [11.137, 3.539, 10.267], [0.917, 3.792, 1.803], [4.698, 9.484, 2.801], [4.472, 8.882, 8.949], [4.049, 3.37, 6.696], [2.933, 0.005, 7.857], [2.984, 5.729, 1.992], [6.045, 10.226, 0.069], [10.482, 8.782, 1.305], [2.2, 8.388, 1.253], [6.478, 6.981, 3.303]]}}, "structure_relaxed_by_dft": {"cubic_cell_side_angstrom": 11.223, "positions_angstrom": {"Al": [[8.44, 8.303, 10.475], [3.536, 6.076, 7.78], [9.457, 6.529, 5.631], [10.004, 3.916, 6.129], [2.73, 1.722, 10.325], [1.143, 1.736, 6.41], [1.353, 3.751, 8.103], [7.344, 4.317, 4.405], [4.287, 5.532, 4.738], [0.49, 8.265, 3.935], [0.191, 6.075, 8.071]], "B": [[10.614, 10.709, 2.978], [7.196, 3.721, 1.521], [7.187, 6.031, 0.635], [7.927, 0.919, 7.802], [0.281, 10.651, 8.294], [1.447, 10.464, 10.636], [2.985, 7.828, 5.522], [9.189, 7.519, 3.364], [6.407, 2.353, 6.299], [3.415, 3.392, 0.822], [6.8, 1.705, 0.07], [8.896, 1.892, 9.744], [6.329, 10.238, 7.347]], "O": [[9.277, 8.191, 2.23], [4.85, 9.46, 10.416], [9.328, 8.057, 6.365], [2.759, 6.931, 0.906], [2.497, 2.778, 7.055], [11.002, 4.667, 9.098], [7.531, 1.894, 6.951], [5.872, 10.583, 6.096], [6.047, 5.724, 4.338], [3.441, 1.083, 8.881], [10.132, 8.343, 11.062], [3.756, 8.92, 5.702], [1.973, 0.371, 11.091], [4.357, 4.562, 7.698], [0.105, 4.236, 0.479], [6.546, 3.052, 5.179], [8.64, 8.526, 8.793], [5.538, 8.272, 3.55], [3.577, 6.622, 6.019], [1.754, 9.229, 11.201], [10.093, 0.707, 3.256], [3.893, 4.585, 1.304], [5.155, 2.195, 6.864], [10.677, 5.543, 6.541], [3.182, 9.068, 2.338], [4.461, 10.655, 3.91], [7.478, 9.605, 11.092], [11.135, 7.711, 8.285], [6.772, 2.431, 1.226], [2.188, 2.897, 1.314], [4.038, 7.341, 8.826], [1.534, 5.162, 2.44], [8.586, 4.977, 5.504], [3.872, 3.941, 5.185], [7.345, 10.923, 7.941], [9.753, 2.756, 4.9], [1.762, 7.812, 4.969], [0.053, 2.999, 7.074], [0.706, 8.146, 2.055], [5.554, 9.999, 1.604], [10.312, 7.103, 4.088], [7.15, 4.661, 0.522], [8.003, 7.19, 3.956], [6.571, 6.622, 1.771], [3.379, 0.174, 6.306], [10.605, 10.35, 1.625], [11.203, 3.029, 2.798], [1.864, 5.464, 7.972], [7.671, 2.046, 10.28], [3.959, 2.713, 11.043], [7.746, 6.781, 10.923], [7.651, 4.063, 2.751], [6.016, 0.599, 11.098], [5.72, 9.208, 7.993], [10.013, 2.447, 10.327], [1.387, 2.895, 9.705], [1.239, 0.299, 7.583], [3.148, 9.734, 8.394], [0.542, 10.407, 9.582], [11.074, 9.858, 3.932], [9.05, 1.223, 8.565], [0.877, 1.5, 4.767], [10.523, 10.114, 7.564], [3.687, 6.285, 3.319]], "Si": [[10.78, 1.977, 3.955], [4.379, 10.395, 5.489], [9.857, 8.597, 7.794], [11.15, 3.553, 10.272], [0.928, 3.802, 1.809], [4.696, 9.481, 2.811], [4.457, 8.879, 8.954], [4.036, 3.355, 6.678], [2.924, 0.009, 7.864], [3.0, 5.742, 2.0], [6.033, 10.213, 0.071], [10.484, 8.777, 1.29], [2.2, 8.396, 1.256], [6.472, 6.977, 3.31]]}}, "run_times": ["melt and quench on the learned potential PET-MAD-S 1.6, 2 runs (102 atoms): 6,199 to 6,276 s each on 4 vCPUs (AMD EPYC).", "r²SCAN+rVV10 relaxation in VASP, 6 runs (102 atoms): 291 to 1,932 s each on 16 vCPUs (AMD EPYC).", "r²SCAN response to a field in VASP, 4 runs (102 atoms): 893 to 1,810 s each on 16 vCPUs (AMD EPYC, Intel Xeon).", "r²SCAN+rVV10 force constants in VASP, 4 runs (102 atoms): 362 to 651 s each on 16 vCPUs (AMD EPYC, Intel Xeon).", "r²SCAN+rVV10 elastic constants in VASP, 6 runs (102 atoms): 612 to 1,206 s each on 16 vCPUs (AMD EPYC, Intel Xeon).", "HSE06 levels in VASP, 4 runs (102 atoms): 95 to 180 s each on 16 vCPUs (AMD EPYC, Intel Xeon).", "r²SCAN optical spectrum in VASP, 4 runs (102 atoms): 381 to 806 s each on 16 vCPUs (AMD EPYC, Intel Xeon).", "melt and quench on the learned potential PET-MAD-S 1.6 (with VASP's single points, to correct its pressure), 4 runs (102 atoms): 8,224 to 8,435 s each on 4 vCPUs (AMD EPYC)."]}